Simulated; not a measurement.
{"formula": "Rb4Bi2O5", "space_group": "Cm", "property": "effective masses", "method": {"name": "r²SCAN without spin–orbit coupling or phonons, as the bare bands' conductivity masses, averaged over each edge's carriers at 300 K", "program": "The DFT code and BoltzTraP2 26.3.1", "known_error": "We have no test on bands as narrow as its holes', whose masses depend strongly on the functional, and whose real carriers often hop as small polarons, while in our tests the electrons' masses of 12 semiconductors were 8% off HSE06's."}, "notes": ["A carrier's mass is the harmonic mean over directions.", "The distance to the next band is the least at one k-point, among the states within 0.1 eV of the edge.", "A density-of-states mass gives the effective density of states at 300 K, and can lie under the conductivity mass where a band isn't parabolic.", "Spin–orbit coupling on its heavy atoms can change the masses markedly.", "Coordinates of k are in the reciprocal axes of the conventional cell."], "structure": {"cell": {"a": 10.012, "b": 6.773, "c": 8.088, "beta": 99.18}, "sites": [["Rb", "2a", 0, 0, 0], ["Rb", "2a", 0.0156, 0, 0.5131], ["Rb", "2a", 0.3343, 0, 0.363], ["Rb", "2a", 0.6603, 0, 0.633], ["Bi", "2a", 0.3627, 0, 0.8413], ["Bi", "2a", 0.6688, 0, 0.1898], ["O", "2a", 0.5725, 0, 0.9387], ["O", "4b", 0.0695, 0.2718, 0.2776], ["O", "4b", 0.3755, 0.2253, 0.6806]], "relaxed_in": "r²SCAN", "starting_structure": "a calculated one from the Open Quantum Materials Database"}, "values": {"electron_mass_mₑ": 1.4, "electron_masses_by_direction_mₑ": {"at 11° from [101]": 0.87, "along [10−1]": 1.4, "along b": 3.1}, "electron_density_of_states_mass_mₑ": 3.1, "effective_density_of_conduction_states_at_300_K_per_cm3": 1.4e+20, "conduction_bottom_at": "zone-boundary point k = (0.5, 0.5, −0.5)", "distance_to_the_next_conduction_band_eV": 0.45, "hole_mass_mₑ": 9.7, "hole_masses_by_direction_mₑ": {"at 9° from a": 6.0, "along b": 12, "at 9° from the normal to the ab plane": 16}, "hole_density_of_states_mass_mₑ": 6.8, "effective_density_of_valence_states_at_300_K_per_cm3": 4.5e+20, "valence_top_at": "zone-boundary point k = (1, 0, 0)", "distance_to_the_next_valence_band_eV": 0.13}, "ground_state": {"method": "r²SCAN", "program": "dft", "energy_above_hull_meV_per_atom": 30, "magnetic_order": "none"}, "notes_on_the_results": {"notes": ["The remaining notes are on the crystal's structure and ground state.", "Another structure of this formula, one built by analogy in space group P-1, lies 21 meV per atom below the crystal.", "Without spin–orbit coupling, a wide gap in r²SCAN of an oxide of Bi is typically within about 10% of the measured edge of absorption."]}, "run_times": {"this_property": ["r²SCAN single point with band energies, 2 runs (11 atoms, 36 k-points): 16 s (bands at 1 k-point) and 41 s (bands at 57 k-points) on 4 vCPUs (Intel Xeon).", "r²SCAN single point with band energies, 4 runs (11 atoms, 36 k-points): from 11 s (bands at 297 k-points) to 23 s (bands at 320 k-points) on 16 vCPUs, summing to 69 s.", "BoltzTraP2, band interpolation and Boltzmann transport (11 atoms, 7 bands, 574 irreducible k-points): 7 s on 4 vCPUs (AMD EPYC).", "Together these used 23 vCPU-minutes."]}}